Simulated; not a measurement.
{"formula": "RaSn2O2(OH)2", "space_group": "P2_1/m", "property": "refractive index and optical absorption", "method": {"name": "r²SCAN+rVV10 by independent particles, moved to HSE06's gap, without excitons, local fields, phonons or spin–orbit coupling", "program": "dft", "known_error": "In our tests on 54 crystals with direct gaps over 1.2 eV, it missed the refractive index measured below the gap by 3% on average, while Abbe numbers were about a quarter too high, and absorption near the edge was often only half the measured."}, "notes": ["Local fields would lower the index and the absorption most for light polarised perpendicular to its layers. In our tests on four layered semiconductors, that index less the one within the layers was 0.2 to 0.6 too high, so a large birefringence may be half the real one, and a small one many times too small or of the wrong sign.", "The onsets share the error of HSE06's gap. In our tests on 31 oxides and halides of Zn, Cd, Ga, In, Ge, Sn or Sb, HSE06's gap was nearly always narrower than the measured one, by 0.55 eV on average.", "Coordinates of k are in the reciprocal axes of the conventional cell.", "The remaining notes are on the crystal's structure and ground state.", "Nearly all the compounds of Ra from which the hull is built are copies of like elements' compounds, so a missing competing phase is likelier than usual.", "The gap in r²SCAN+rVV10 is typically 20 to 30% too narrow, by our tests."], "values": {"refractive_index_at_long_wavelengths": 2.06, "electronic_permittivity": 4.26, "refractive_index_at_589_nm": 2.18, "refractive_index_at_589_nm_by_polarisation": {"perpendicular to the ab plane": 2.03, "along a": 2.23, "along b": 2.28}, "birefringence_at_long_wavelengths": 0.165, "birefringence_at_589_nm": 0.257, "abbe_number": 11, "onset_of_direct_absorption_at_1_per_μm_eV": 3.14, "onset_above_band_gap_eV": 0.4, "onset_of_direct_absorption_at_10_per_μm_eV": 3.59, "direct_absorption_at_589_nm_per_μm": 0, "efficiency_of_an_ideal_solar_cell_0.5_μm_thick_by_direct_absorption_percent": 2.8}, "structure": {"cell": {"a": 7.313, "b": 5.781, "c": 7.625, "beta": 109.81}, "sites": [["Ra", "2e", 0.2027, 0.25, 0.4412], ["Sn", "2e", 0.0883, 0.25, 0.8952], ["Sn", "2e", 0.6527, 0.25, 0.1388], ["O", "2e", 0.5421, 0.25, 0.3555], ["O", "2e", 0.7953, 0.25, 0.7108], ["O", "4f", 0.1435, 0.5014, 0.7307], ["H", "2e", 0.6463, 0.25, 0.4776], ["H", "2e", 0.7086, 0.25, 0.7829]], "relaxed_in": "r²SCAN+rVV10", "starting_structure": "a guess, made by putting other elements into another crystal's structure, with its cell estimated from like compounds, by learned potentials and a fit to DFT's volumes"}, "ground_state": {"method": "r²SCAN+rVV10", "program": "dft", "energy_above_hull_meV_per_atom": 13, "magnetic_order": "none"}, "notes_on_the_results": {"notes": ["Every transition is moved up by 0.53 eV, which makes the least direct gap 3.00 eV, as in HSE06. The band gap in HSE06 is 2.74 eV, and without phonons nothing is absorbed between the two.", "The transition across r²SCAN+rVV10's least direct gap, at the zone-boundary point k = (0, 0, 0.5), is forbidden or nearly so: its Kane energy 2|p|²/m is under 0.01 eV. The first transition at that point whose mean Kane energy is 1 eV or more lies 0.96 eV higher.", "Some polarisation reaches 1 per μm at 3.13 eV, and at 3.23 eV all of them do, a spread of 0.10 eV. The first polarisation lies along b and the last at 25° from a, 90° apart.", "Up to 10 eV, the mean ε₂, smoothed by 0.1 eV, has peaks of 6.4 at 4.0 eV and 3.9 at 7.2 eV.", "Sunlight (AM1.5G) offers 3.6 mA/cm² above the band gap of 2.74 eV, of which a film 500 nm thick on a mirror, with no reflection at its front, absorbs 1.3 by direct transitions. With only the radiative loss of a perfect absorber with that gap, a film's efficiency would be 2.8%.", "The remaining notes are on the crystal's structure and ground state.", "The crystal's relaxation began in space group P2_1 with 18 atoms in the primitive cell, and ended within 0.03 Å of the higher symmetry of space group P2_1/m."]}, "run_times": {"this_property": ["HSE06 single point with band energies (18 atoms, 36 k-points, bands at 5 k-points): 16 s on 32 vCPUs (AMD EPYC).", "r²SCAN+rVV10 single point with independent-particle optics, 2 runs (18 atoms, 60 k-points): 32 s (1 k-point for the optics, 38 empty bands) and 6.3 min (72 empty bands, k·p interpolation between the k-points) on 4 vCPUs (AMD EPYC).", "Together these used 36 vCPU-minutes."]}}